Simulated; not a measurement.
{"formula": "Y2Ni4GaSi3", "space_group": "P-4m2", "property": "relaxed structure and formation energy", "method": {"name": "r²SCAN", "program": "dft", "known_error": "On alloys and other crystals with few anions or none in our tests, it missed measured formation enthalpies by 0.05 eV per atom and volumes by 1.5% on average. Its competing phases and elements may have used any of our builds. Put on one zero, their energies agreed within 0.13 meV per atom in nine of ten, but about one magnetic run in fifty ended in another state."}, "notes": ["A learned potential took the relaxation's first steps, and DFT finished it. No distortion of lower symmetry was looked for, except any that an order of spins or orbitals brings, so the crystal may be unstable against one.", "The hull is built from a list of measured and predicted phases of these elements, in the same method. Most of those were relaxed by a learned potential and then loosely by DFT, which in a few left the potential's cell as it was.", "In our tests the cohesive energies of 22 transition metals missed by 0.4 eV per atom on average, and a compound carries its elements' errors in proportion.", "The states at the Fermi level are averaged over about 0.1 eV.", "A label such as Ni1 counts that element's sites, in the structure's order.", "Our list of phases has no other structure of this formula, so none was compared."], "values": {"formation_energy_eV_per_atom": -0.816, "energy_above_hull_meV_per_atom": 5, "cohesive_energy_eV_per_atom": 5.19, "band_gap_eV": 0.0, "states_at_fermi_level_per_eV_per_atom": 0.54, "unenhanced_sommerfeld_coefficient_mJ_per_K2_per_mol_of_atoms": 1.28, "density_g_per_cm3": 6.29, "volume_Å3_per_atom": 14.96, "magnetic_order": "none", "dimensions_of_bonding": 3, "is_polar": false, "nearest_neighbours_Å": {"Ni–Si": 2.28, "Ni–Ga": 2.36, "Y–Ni": 3.01}, "neighbours": {"Y": "8 Ni (4 at 3.01 and 4 at 3.09 Å), 6 Si (4 at 3.03 and 2 at 3.12 Å) and 2 Ga at 3.12 Å [1 more Si at 3.59 Å]", "Ni1 and Ni2": "4 Si at 2.32 Å, 4 Ni at 2.80 Å and 4 Y at 3.09 Å", "Ni3": "3 Si (1 at 2.28 and 2 at 2.36 Å), 2 Ga at 2.36 Å and 4 Y at 3.01 Å", "Ga": "4 Ni at 2.36 Å, 4 Si at 2.80 Å and 4 Y at 3.12 Å [distorted cuboctahedron]", "Si1": "4 Ni at 2.36 Å, 4 Ga at 2.80 Å and 4 Y at 3.12 Å [distorted cuboctahedron]", "Si2": "5 Ni (1 at 2.28 and 4 at 2.32 Å) and 4 Y at 3.03 Å [1 more Y at 3.59 Å]"}, "shortest_distances_of_other_pairs_Å": {"Si–Si": 3.7, "Y–Y": 3.95, "Ga–Ga": 3.95}, "lowest_mixture_of_other_formulas": [{"formula": "YNi2Si2", "space_group": "I4/mmm", "share_of_atoms": 0.5, "formation_energy_eV_per_atom": -0.873, "structure_is_from": "the Materials Project"}, {"formula": "YNi2GaSi", "space_group": "P4/nmm", "share_of_atoms": 0.5, "formation_energy_eV_per_atom": -0.769, "structure_is_by_analogy": true}], "energy_above_that_mixture_meV_per_atom": 5}, "structure": {"cell": {"a": 3.954, "c": 9.569}, "sites": [["Y", "2g", 0, 0.5, 0.2481], ["Ni", "1a", 0, 0, 0], ["Ni", "1b", 0.5, 0.5, 0], ["Ni", "2g", 0, 0.5, 0.6346], ["Ga", "1c", 0.5, 0.5, 0.5], ["Si", "1d", 0, 0, 0.5], ["Si", "2g", 0, 0.5, 0.8733]], "relaxed_in": "r²SCAN", "before_relaxation": {"source": "a calculated one from the Alexandria database", "space_group": "P-4m2", "cell": {"a": 3.99, "c": 9.607}, "sites": [["Y", "2g", 0, 0.5, 0.2477], ["Ni", "1a", 0, 0, 0], ["Ni", "1b", 0.5, 0.5, 0], ["Ni", "2g", 0, 0.5, 0.6359], ["Ga", "1c", 0.5, 0.5, 0.5], ["Si", "1d", 0, 0, 0.5], ["Si", "2g", 0, 0.5, 0.8745]]}}, "notes_on_the_results": {"notes": ["The formation energy is relative to hcp Y (ferromagnetic in r²SCAN, unlike the real metal; the moments lower that metal by about 40 meV per Y atom), ferromagnetic fcc Ni, α-Ga and diamond Si.", "The relaxed crystal is itself among the listed phases, one from Alexandria.", "No lower state came from starting with parallel or opposed spins."]}, "run_times": {"relaxation_and_ground_state": ["The learned potential PET-OMat, first guess at the structure, which DFT may not use (10 atoms): 11 s on 4 vCPUs (AMD EPYC).", "r²SCAN single point, 8 runs: from 9 s (10 atoms, 64 k-points, spin-polarised) to 37 s (20 atoms, 128 k-points, spin-polarised, light settings) on 4 vCPUs, summing to 2.8 min.", "r²SCAN single point, 2 runs (20 atoms, 128 k-points, spin-polarised, light settings): 19 to 24 s each on 16 vCPUs.", "r²SCAN relaxation (10 atoms, 256 k-points, 4 steps): 36 s on 4 vCPUs (Intel Xeon Platinum 8259CL).", "r²SCAN single point with band energies (10 atoms, 294 k-points, bands at 156 k-points): 22 s on 4 vCPUs (AMD EPYC 9R45).", "Together these used 27 vCPU-minutes."]}}